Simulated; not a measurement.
{"formula": "CuNi2(PO4)2", "space_group": "P-1", "property": "electronic permittivity and Born charges", "method": {"name": "HSE06 perturbation theory, with the ions held, on the structure from r²SCAN+U (U = 2.4 eV on Ni), in its magnetic order", "program": "dft", "known_error": "In our tests of HSE06 on 15 magnetic insulators, beside four in which it gave no value or didn't finish, the electronic permittivity was typically 6% from the measured one, and no crystal's mean error was much over 10%, except in two compounds of Eu, whose values were 20 and 51% too high."}, "notes": ["The indices and the reflectance, at normal incidence, hold well below the gap and above the vibrations, and the polarisability is by Clausius and Mossotti's relation. A single permittivity is a mean over directions, and the single index and the reflectance follow from the mean electronic permittivity. The principal indices are listed lowest first, and the birefringence is their spread.", "Tensors have x along a and y in the plane of a and b, and a Born tensor is that of the atom at its site's listed position, with a row for each direction of the field. An element's sites are numbered in the structure's order.", "The structure's stability wasn't tested in HSE06.", "The remaining notes are on the crystal's structure and ground state.", "r²SCAN binds monovalent Cu in oxides too weakly against divalent Cu and the metal, by about 0.1 eV for each Cu atom in our test against measurement. So it makes Cu₂O unstable against CuO and Cu, though the real one is stable.", "r²SCAN+U can choose the wrong magnetic order, or give one to a crystal that really has none."], "caution": "The crystal's structure or ground state is in some doubt; see the notes after the results.", "structure": {"cell": {"a": 4.76, "b": 5.305, "c": 6.377, "alpha": 72.22, "beta": 86.86, "gamma": 68.28}, "sites": [["Cu", "1a", 0, 0, 0], ["Ni", "2i", 0.2996, 0.2464, 0.3017], ["P", "2i", 0.3586, 0.3577, 0.7738], ["O", "2i", 0.1446, 0.6621, 0.6686], ["O", "2i", 0.2411, 0.2211, -0.0044], ["O", "2i", 0.3247, 0.6424, 0.1737], ["O", "2i", 0.3956, 0.1668, 0.6256]], "relaxed_in": "r²SCAN+U (U = 2.4 eV on Ni)", "starting_structure": "a calculated one from the Open Quantum Materials Database"}, "values": {"electronic_permittivity": 3.21, "refractive_index": 1.79, "principal_refractive_indices": [1.736, 1.801, 1.835], "birefringence": 0.099, "reflectance_below_the_gap": 0.08, "electronic_polarisability_Å3_per_formula_unit": 14.4, "electronic_permittivity_tensor": [[3.3, -0.03, 0.1], [-0.03, 3.26, -0.08], [0.1, -0.08, 3.07]], "born_charges_e": [{"site": "Cu", "mean": 2.03, "tensor": [[2.48, 0, 0.32], [0.06, 2.18, -0.38], [0.15, -0.5, 1.43]]}, {"site": "Ni", "mean": 2.28, "tensor": [[2.05, 0, 0.13], [-0.15, 2.38, 0.05], [0.21, 0.06, 2.39]]}, {"site": "P", "mean": 3.64, "tensor": [[3.79, -0.16, -0.2], [0.02, 3.61, 0.04], [-0.02, 0.32, 3.53]]}, {"site": "O1", "mean": -1.66, "tensor": [[-1.84, 0.46, -0.11], [0.45, -1.92, 0.26], [-0.12, 0.2, -1.22]]}, {"site": "O2", "mean": -1.71, "tensor": [[-1.7, -0.32, 0.52], [-0.3, -1.31, 0.02], [0.38, 0.07, -2.13]]}, {"site": "O3", "mean": -1.73, "tensor": [[-2.43, 0.01, -0.34], [-0.08, -1.54, 0.3], [-0.33, 0.26, -1.22]]}, {"site": "O4", "mean": -1.83, "tensor": [[-1.12, 0.01, -0.16], [0.03, -2.31, -0.47], [-0.19, -0.66, -2.07]]}]}, "ground_state": {"method": "r²SCAN+U", "program": "dft", "energy_above_hull_meV_per_atom": 13, "magnetic_order": "antiferromagnetic"}, "notes_on_the_results": {"notes": ["The remaining notes are on the crystal's structure and ground state.", "The crystal lies 13 meV per atom above another structure of this formula, one from the Materials Project in space group P2_1/c.", "The crystal has moments on Cu, which has no U, and in our tests on such compounds the gap in r²SCAN+U was typically a third of HSE06's."]}, "run_times": {"this_property": ["HSE06 single point (26 atoms, 24 k-points, spin-polarised): 62 s on 16 vCPUs (Intel Xeon).", "HSE06 DFPT permittivity and Born charges with their ground state (26 atoms, 24 k-points, further k-points of its own for the field's response, spin-polarised): 9.9 min on 32 vCPUs (Intel Xeon).", "Together these used 5.6 vCPU-hours."]}}